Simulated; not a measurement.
{"formula": "Bi6ZnO4(AsO4)4", "space_group": "P1", "property": "electric field gradients and quadrupole couplings", "method": {"name": "r²SCAN", "program": "dft", "known_error": "In our tests on 74 crystals, 83 quadrupole couplings of various elements lay typically 10% from the measured ones, and within 25% four times in five, though small ones can be far off."}, "notes": ["The gradients are for atoms at rest. Vzz is the tensor's principal value of largest size. A coupling is the size of eQVzz/h, for the isotope's tabulated quadrupole moment Q (Stone, IAEA, INDC(NDS)-0833, 2021, and for Bi arXiv:2503.19488). A site's number counts its element's sites in the structure's order. The gradients are calculated with harder PAW data than usual, which can change the gradients at elements other than Bi by about a tenth.", "Spin–orbit coupling is left out, which can move the gradients at and beside Bi. In our tests it moved some heavy elements' by next to nothing, and Bi's in Bi₂Se₃ by over half.", "The remaining notes are on the crystal's structure and ground state.", "With spin–orbit coupling a gap in r²SCAN is usually too narrow, so it needn't be nearer the real one than the gap without."], "caution": "Some of these results are doubtful; see the notes after them.", "values": {"sites": {"Bi1": {"Vzz_1e21_V_per_m2": -38.8, "asymmetry": 0.62, "Vzz_axis": "at 21° to its shortest bond (to O)", "isotope": "209Bi", "quadrupole_coupling_size_MHz": 396, "highest_NQR_line_MHz": 63.8}, "Bi2": {"Vzz_1e21_V_per_m2": -50.9, "asymmetry": 0.3, "Vzz_axis": "at 18° to its shortest bond (to O)", "isotope": "209Bi", "quadrupole_coupling_size_MHz": 519, "highest_NQR_line_MHz": 85.9}, "Bi3": {"Vzz_1e21_V_per_m2": -63.0, "asymmetry": 0.41, "Vzz_axis": "at 16° to its shortest bond (to O)", "isotope": "209Bi", "quadrupole_coupling_size_MHz": 643, "highest_NQR_line_MHz": 106}, "Bi4": {"Vzz_1e21_V_per_m2": -68.3, "asymmetry": 0.45, "Vzz_axis": "at 18° to its shortest bond (to O)", "isotope": "209Bi", "quadrupole_coupling_size_MHz": 697, "highest_NQR_line_MHz": 114}, "Bi5": {"Vzz_1e21_V_per_m2": -46.4, "asymmetry": 0.15, "Vzz_axis": "at 16° to its shortest bond (to O)", "isotope": "209Bi", "quadrupole_coupling_size_MHz": 474, "highest_NQR_line_MHz": 78.8}, "Bi6": {"Vzz_1e21_V_per_m2": -31.0, "asymmetry": 0.25, "Vzz_axis": "at 14° to its shortest bond (to O)", "isotope": "209Bi", "quadrupole_coupling_size_MHz": 316, "highest_NQR_line_MHz": 52.5}, "Zn": {"Vzz_1e21_V_per_m2": 8.25, "asymmetry": 0.88, "isotope": "67Zn", "quadrupole_coupling_size_MHz": 24.3, "highest_NQR_line_MHz": 6.56}, "As1": {"Vzz_1e21_V_per_m2": -3.97, "asymmetry": 0.43, "isotope": "75As", "quadrupole_coupling_size_MHz": 29.9, "highest_NQR_line_MHz": 15.4}, "As2": {"Vzz_1e21_V_per_m2": 1.88, "asymmetry": 0.82, "isotope": "75As", "quadrupole_coupling_size_MHz": 14.1, "highest_NQR_line_MHz": 7.81}, "As3": {"Vzz_1e21_V_per_m2": 1.75, "asymmetry": 0.95, "isotope": "75As", "quadrupole_coupling_size_MHz": 13.2, "highest_NQR_line_MHz": 7.5}, "As4": {"Vzz_1e21_V_per_m2": 3.2, "asymmetry": 0.91, "isotope": "75As", "quadrupole_coupling_size_MHz": 24.0, "highest_NQR_line_MHz": 13.6}, "O1": {"Vzz_1e21_V_per_m2": 12.8, "asymmetry": 0.35, "isotope": "17O", "quadrupole_coupling_size_MHz": 7.89, "highest_NQR_line_MHz": 2.32}, "O2": {"Vzz_1e21_V_per_m2": 12.0, "asymmetry": 0.26, "isotope": "17O", "quadrupole_coupling_size_MHz": 7.44, "highest_NQR_line_MHz": 2.2}, "O3": {"Vzz_1e21_V_per_m2": -7.99, "asymmetry": 0.41, "isotope": "17O", "quadrupole_coupling_size_MHz": 4.95, "highest_NQR_line_MHz": 1.44}, "O4": {"Vzz_1e21_V_per_m2": 12.4, "asymmetry": 0.34, "isotope": "17O", "quadrupole_coupling_size_MHz": 7.7, "highest_NQR_line_MHz": 2.26}, "O5": {"Vzz_1e21_V_per_m2": 12.6, "asymmetry": 0.44, "isotope": "17O", "quadrupole_coupling_size_MHz": 7.82, "highest_NQR_line_MHz": 2.26}, "O6": {"Vzz_1e21_V_per_m2": 12.1, "asymmetry": 0.67, "isotope": "17O", "quadrupole_coupling_size_MHz": 7.51, "highest_NQR_line_MHz": 2.1}, "O7": {"Vzz_1e21_V_per_m2": 11.7, "asymmetry": 0.48, "isotope": "17O", "quadrupole_coupling_size_MHz": 7.27, "highest_NQR_line_MHz": 2.09}, "O8": {"Vzz_1e21_V_per_m2": 12.2, "asymmetry": 0.55, "isotope": "17O", "quadrupole_coupling_size_MHz": 7.54, "highest_NQR_line_MHz": 2.15}, "O9": {"Vzz_1e21_V_per_m2": 12.3, "asymmetry": 0.48, "isotope": "17O", "quadrupole_coupling_size_MHz": 7.64, "highest_NQR_line_MHz": 2.2}, "O10": {"Vzz_1e21_V_per_m2": 13.5, "asymmetry": 0.51, "isotope": "17O", "quadrupole_coupling_size_MHz": 8.35, "highest_NQR_line_MHz": 2.39}, "O11": {"Vzz_1e21_V_per_m2": 12.4, "asymmetry": 0.32, "isotope": "17O", "quadrupole_coupling_size_MHz": 7.67, "highest_NQR_line_MHz": 2.26}, "O12": {"Vzz_1e21_V_per_m2": 12.5, "asymmetry": 0.47, "isotope": "17O", "quadrupole_coupling_size_MHz": 7.73, "highest_NQR_line_MHz": 2.23}, "O13": {"Vzz_1e21_V_per_m2": 11.8, "asymmetry": 0.27, "isotope": "17O", "quadrupole_coupling_size_MHz": 7.31, "highest_NQR_line_MHz": 2.16}, "O14": {"Vzz_1e21_V_per_m2": 11.8, "asymmetry": 0.56, "isotope": "17O", "quadrupole_coupling_size_MHz": 7.33, "highest_NQR_line_MHz": 2.09}, "O15": {"Vzz_1e21_V_per_m2": 5.08, "asymmetry": 0.33, "isotope": "17O", "quadrupole_coupling_size_MHz": 3.15, "highest_NQR_line_MHz": 0.925}, "O16": {"Vzz_1e21_V_per_m2": 11.9, "asymmetry": 0.37, "isotope": "17O", "quadrupole_coupling_size_MHz": 7.38, "highest_NQR_line_MHz": 2.16}, "O17": {"Vzz_1e21_V_per_m2": -4.55, "asymmetry": 0.19, "isotope": "17O", "quadrupole_coupling_size_MHz": 2.82, "highest_NQR_line_MHz": 0.839}, "O18": {"Vzz_1e21_V_per_m2": 12.8, "asymmetry": 0.21, "isotope": "17O", "quadrupole_coupling_size_MHz": 7.95, "highest_NQR_line_MHz": 2.36}, "O19": {"Vzz_1e21_V_per_m2": 12.3, "asymmetry": 0.11, "isotope": "17O", "quadrupole_coupling_size_MHz": 7.61, "highest_NQR_line_MHz": 2.28}, "O20": {"Vzz_1e21_V_per_m2": -3.95, "asymmetry": 0.48, "isotope": "17O", "quadrupole_coupling_size_MHz": 2.44, "highest_NQR_line_MHz": 0.703}}}, "structure": {"cell": {"a": 7.033, "b": 7.654, "c": 9.458, "alpha": 105.22, "beta": 95.47, "gamma": 112.55}, "sites": [["Bi", "1a", 0, 0, 0], ["Bi", "1a", 0.0526, 0.6395, 0.5483], ["Bi", "1a", 0.2096, 0.0744, 0.398], ["Bi", "1a", 0.6036, 0.4841, 0.7426], ["Bi", "1a", 0.7486, 0.9145, 0.5849], ["Bi", "1a", 0.8397, 0.5704, 0.1494], ["Zn", "1a", 0.4851, 0.773, 0.0287], ["As", "1a", 0.0661, 0.388, 0.8334], ["As", "1a", 0.3436, 0.5266, 0.2883], ["As", "1a", 0.4529, 0.0377, 0.8358], ["As", "1a", 0.7295, 0.1553, 0.3218], ["O", "1a", 0.0303, 0.4311, 0.0099], ["O", "1a", 0.0645, 0.1613, 0.7637], ["O", "1a", 0.0643, 0.8802, 0.178], ["O", "1a", 0.1521, 0.6085, 0.3086], ["O", "1a", 0.2429, 0.2725, 0.2249], ["O", "1a", 0.2991, 0.9369, 0.9483], ["O", "1a", 0.307, 0.5623, 0.8344], ["O", "1a", 0.3254, 0.9602, 0.6536], ["O", "1a", 0.4754, 0.5977, 0.4685], ["O", "1a", 0.5006, 0.6262, 0.1783], ["O", "1a", 0.5146, 0.0113, 0.3692], ["O", "1a", 0.5555, 0.2901, 0.9034], ["O", "1a", 0.6402, 0.9492, 0.828], ["O", "1a", 0.7209, 0.0442, 0.1381], ["O", "1a", 0.7404, 0.6885, 0.9597], ["O", "1a", 0.7473, 0.3899, 0.3567], ["O", "1a", 0.8511, 0.7379, 0.6917], ["O", "1a", 0.874, 0.3988, 0.7169], ["O", "1a", 0.947, 0.1773, 0.4329], ["O", "1a", 0.9511, 0.8129, 0.4363]], "relaxed_in": "r²SCAN", "starting_structure": "a guess, made by putting other elements into another crystal's structure, and relaxing or resizing it with learned potentials"}, "ground_state": {"method": "r²SCAN", "program": "dft", "energy_above_hull_meV_per_atom": 0, "magnetic_order": "none"}, "notes_on_the_results": {"notes": ["By Löwdin's projections, Bi2's p orbital along the axis of Vzz holds 0.62 electrons, and the two across it 0.49 each on average; Bi3's p orbital along the axis of Vzz holds 0.64 electrons, and the two across it 0.48 each on average; Bi4's p orbital along the axis of Vzz holds 0.67 electrons, and the two across it 0.49 each on average. These counts move charge from anions to cations, so they compare only between sites with like neighbours, and to about 0.03 electron. In our tests an imbalance of under 0.2 electron followed the gradient poorly.", "Where the asymmetry is near 1, Vzz's sign and axis say little.", "The remaining notes are on the crystal's structure and ground state.", "The ground state's band edges weren't searched for again with spin–orbit coupling, so its gap with that may be too wide.", "Without spin–orbit coupling, a wide gap in r²SCAN of an oxide of Bi is typically within about 10% of the measured edge of absorption."]}, "run_times": {"this_property": ["r²SCAN single point with electric field gradients (31 atoms, 100 k-points, 800 eV cutoff): 2.4 min on 16 vCPUs (AMD EPYC).", "r²SCAN single point (31 atoms, 100 k-points): 58 s on 16 vCPUs (AMD EPYC).", "Together these used 54 vCPU-minutes."]}}